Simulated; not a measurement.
{"formula": "CsCaBiO3", "space_group": "P2_1/m", "property": "relaxed structure and formation energy", "method": {"name": "r²SCAN+rVV10", "program": "dft"}, "notes": ["A learned potential took the relaxation's first steps, and DFT finished it. No distortion of lower symmetry was looked for, except any that an order of spins or orbitals brings, so the crystal may be unstable against one.", "The values with spin–orbit coupling rest on a further run, with no atom moved. All the others leave it out. In our tests on four compounds of Pb, formation energies lay 0.12 eV per atom below measured enthalpies on average without the coupling, and 0.03 below with it.", "The hull is built from a list of measured and predicted phases of these elements, in the same method. Most of those were relaxed by a learned potential and then loosely by DFT, which in a few left the potential's cell as it was.", "Without spin–orbit coupling, which lowers free atoms of Tl, Pb, Bi and Po, the cohesive energy is too high.", "A label such as O1 counts that element's sites, in the structure's order.", "The formation energy is relative to bcc Cs, fcc Ca, rhombohedral Bi and O₂ molecules.", "Our list of phases has no other structure of this formula, so none was compared.", "Without spin–orbit coupling, a wide gap in r²SCAN+rVV10 of an oxide of Bi is typically within about 10% of the measured edge of absorption."], "caution": "Some of these results are doubtful; see the notes after them.", "values": {"formation_energy_eV_per_atom": -2.023, "energy_above_hull_meV_per_atom": 75, "cohesive_energy_eV_per_atom": 4.37, "band_gap_eV": 2.77, "gap_is_direct": false, "least_direct_gap_eV": 3.06, "density_g_per_cm3": 5.42, "volume_Å3_per_atom": 21.96, "magnetic_order": "none", "formation_energy_with_spin_orbit_eV_per_atom": -1.964, "band_gap_with_spin_orbit_eV": 2.74, "least_direct_gap_with_spin_orbit_eV": 2.92, "dimensions_of_bonding": 3, "is_polar": false, "nearest_neighbours_Å": {"Bi–O": 2.04, "Ca–O": 2.23, "Cs–O": 2.84}, "neighbours": {"Cs": "5 O (4 at 2.84 to 3.20 and 1 at 3.66 Å) [2 more O at 4.06 Å]", "Ca": "5 O at 2.23 to 2.38 Å", "Bi": "4 O (1 at 2.04, 1 at 2.10 and 2 at 2.30 Å) [BiO₄, all to one side, with angles of 86, 91, 95 and 171°]", "O1": "1 Bi at 2.10 Å, 3 Ca (1 at 2.31 and 2 at 2.38 Å) and 1 Cs at 3.66 Å", "O2": "1 Bi at 2.04 Å, 1 Ca at 2.23 Å and 2 Cs at 2.84 Å", "O3": "1 Ca at 2.27 Å, 2 Bi at 2.30 Å and 2 Cs at 3.15 and 3.20 Å"}, "shortest_distances_of_other_pairs_Å": {"Ca–Bi": 3.34, "Ca–Ca": 3.5, "Cs–Bi": 3.84, "Cs–Ca": 3.89}, "lowest_mixture_of_other_formulas": [{"formula": "CsBiO2", "space_group": "C2/c", "share_of_atoms": 0.667, "formation_energy_eV_per_atom": -1.507, "structure_is_from": "the Materials Project"}, {"formula": "CaO", "space_group": "Fm-3m", "share_of_atoms": 0.333, "formation_energy_eV_per_atom": -3.28, "structure_is_from": "the Materials Project"}], "energy_above_that_mixture_meV_per_atom": 75}, "structure": {"cell": {"a": 6.195, "b": 4.588, "c": 9.334, "beta": 83.3}, "sites": [["Cs", "2e", 0.1668, 0.25, 0.3279], ["Ca", "2e", 0.7855, 0.25, 0.0104], ["Bi", "2e", 0.3344, 0.25, 0.732], ["O", "2e", 0.154, 0.25, 0.9373], ["O", "2e", 0.6305, 0.25, 0.8067], ["O", "2e", 0.6844, 0.25, 0.2523]], "relaxed_in": "r²SCAN+rVV10", "before_relaxation": {"source": "a calculated one from the Alexandria database", "space_group": "P2_1/m", "cell": {"a": 6.326, "b": 4.668, "c": 9.937, "beta": 91.87}, "sites": [["Cs", "2e", 0.2398, 0.25, 0.3211], ["Ca", "2e", 0.7925, 0.25, 0.0055], ["Bi", "2e", 0.2783, 0.25, 0.7533], ["O", "2e", 0.1488, 0.25, 0.9496], ["O", "2e", 0.5979, 0.25, 0.8103], ["O", "2e", 0.7474, 0.25, 0.235]]}}, "notes_on_the_results": {"notes": ["The crystal's relaxation moved far from the starting structure.", "Through its 5 O, Ca shares edges with 2 Ca and 2 Bi, and corners with 2 Ca (Ca–O–Ca 148°) and 2 Bi. Through its 4 O, Bi shares edges with 2 Ca, and corners with 2 Ca and 2 Bi (Bi–O–Bi 171°). That count leaves out Cs.", "The strongest bonds, judged by their lengths, form a three-dimensional network only if contacts that aren't among the listed neighbours are counted too, of which the shortest is Cs–Bi at 4.03 Å.", "No moments survive from a start with parallel spins.", "The band gap is indirect, from the zone-boundary point k = (0.5, 0.5, 0.5) to the zone-boundary point k = (0.5, 0, 0.5). The least direct gap lies at the zone-boundary point k = (0, 0.5, 0). Here k is in the reciprocal axes of the conventional cell."], "on_the_method": {"known_error": "On compounds with a large volume per atom in our tests, it missed measured formation enthalpies by 0.06 eV per atom and volumes by 1.7% on average. Its competing phases and elements may have used any of our builds. Put on one zero, their energies agreed within 0.13 meV per atom in nine of ten, but about one magnetic run in fifty ended in another state."}}, "run_times": {"relaxation_and_ground_state": ["The learned potential PET-MAD, first guess at the structure, which DFT may not use (12 atoms): 12 s on 4 vCPUs (AMD EPYC).", "r²SCAN+rVV10 single point, 2 runs (12 atoms): 12 s (32 k-points) and 21 s (36 k-points, spin-polarised) on 4 vCPUs (Intel Xeon).", "r²SCAN+rVV10 single point (12 atoms, 150 k-points): 4 s on 16 vCPUs (AMD EPYC).", "r²SCAN+rVV10 relaxation, 2 runs (12 atoms, 36 k-points): 7 s (2 steps) and 16 s (9 steps) on 16 vCPUs (Intel Xeon).", "r²SCAN+rVV10 single point with band energies, 2 runs (12 atoms, 36 k-points): 5 s (bands at 103 k-points) and 10 s (bands at 49 k-points) on 16 vCPUs.", "r²SCAN+rVV10+SOC single point with band energies (12 atoms, 32 k-points, bands at 14 k-points): 14 s on 16 vCPUs (Intel Xeon).", "Together these used 18 vCPU-minutes."]}}